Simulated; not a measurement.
{"formula": "TlScIn2Cl6", "space_group": "R-3", "property": "relaxed structure and formation energy", "method": {"name": "r²SCAN+rVV10", "program": "our DFT code"}, "notes": ["The values with spin–orbit coupling rest on a further run, with no atom moved. All the others leave it out. In our tests on six compounds, our DFT code and VASP differed by 0.01 eV per atom on average in the coupling's effect on the formation energy.", "The hull is built from a list of measured and predicted phases of these elements, in the same method. Most of those were relaxed by a learned potential and then loosely by DFT, which in a few left the potential's cell as it was.", "In our tests the cohesive energies of 22 transition metals missed by 0.4 eV per atom on average, and a compound carries its elements' errors in proportion.", "Without spin–orbit coupling, which lowers free atoms of Tl, Pb, Bi and Po, the cohesive energy is too high.", "Our list of phases has no other structure of this formula, so none was compared.", "The gap of a halide in r²SCAN+rVV10 is typically 25 to 35% too narrow, by our tests.", "With spin–orbit coupling a gap in r²SCAN+rVV10 is usually too narrow, so it needn't be nearer the real one than the gap without."], "structure": {"cell": {"a": 8.076, "c": 15.529}, "sites": [["Tl", "3a", 0, 0, 0], ["Sc", "3b", 0, 0, 0.5], ["In", "6c", 0, 0, 0.2577], ["Cl", "18f", 0.0326, 0.2625, 0.5944]], "relaxed_in": "r²SCAN+rVV10", "before_relaxation": {"source": "a calculated one from the Alexandria database", "space_group": "R3", "cell": {"a": 7.714, "c": 19.213}, "sites": [["Tl", "3a", 0, 0, 0], ["Sc", "3a", 0, 0, 0.4907], ["In", "3a", 0, 0, 0.2821], ["In", "3a", 0, 0, 0.7894], ["Cl", "9b", 0.0403, 0.4222, 0.2267], ["Cl", "9b", 0.0883, 0.693, 0.0748]]}}, "values": {"formation_energy_eV_per_atom": -1.645, "energy_above_hull_meV_per_atom": 24, "cohesive_energy_eV_per_atom": 3.62, "band_gap_eV": 3.07, "gap_is_direct": false, "least_direct_gap_eV": 3.14, "density_g_per_cm3": 3.93, "volume_Å3_per_atom": 29.24, "magnetic_order": "none", "formation_energy_with_spin_orbit_eV_per_atom": -1.624, "band_gap_with_spin_orbit_eV": 2.96, "least_direct_gap_with_spin_orbit_eV": 3.03, "dimensions_of_bonding": 3, "is_polar": false, "nearest_neighbours_Å": {"Sc–Cl": 2.48, "In–Cl": 3.05, "Tl–Cl": 3.14}, "neighbours": {"Tl": "6 Cl at 3.14 Å", "Sc": "6 Cl at 2.48 Å [ScCl₆ octahedron]", "In": "6 Cl (3 at 3.05 and 3 at 3.28 Å)", "Cl": "1 Sc at 2.48 Å, 2 In at 3.05 and 3.28 Å and 1 Tl at 3.14 Å"}, "shortest_distances_of_other_pairs_Å": {"Sc–In": 3.76}, "lowest_mixture_of_other_formulas": [{"formula": "ScIn3Cl6", "space_group": "C2/c", "share_of_atoms": 0.667, "formation_energy_eV_per_atom": -1.614, "structure_is_by_analogy": true}, {"formula": "Tl3ScCl6", "space_group": "P4_2/m", "share_of_atoms": 0.333, "formation_energy_eV_per_atom": -1.779, "structure_is_by_analogy": true}], "energy_above_that_mixture_meV_per_atom": 24}, "notes_on_the_results": {"notes": ["DFT reaches this structure both by itself and after a learned potential has taken the relaxation's first steps. No distortion of lower symmetry was looked for, except any that an order of spins or orbitals brings, so the crystal may be unstable against one.", "The crystal's relaxation began in space group R3 with 10 atoms in the primitive cell, and ended within 0.03 Å of the higher symmetry of space group R-3.", "Through its 6 Cl, Tl shares edges with 6 In, and corners with 6 Sc. Through its 6 Cl, Sc shares faces with 2 In, and corners with 6 Tl and 6 In. Through its 6 Cl, In shares a face with 1 Sc, edges with 3 Tl and 3 In, and corners with 3 Sc.", "The formation energy is relative to hcp Tl, hcp Sc (ferromagnetic in r²SCAN+rVV10, unlike the real metal; the moments lower that metal by about 40 meV per Sc atom), fcc In and Cl₂ molecules.", "No moments survive from a start with parallel spins.", "The band gap is indirect, from a point near k = (0, 0, 0.86) to the zone-boundary point k = (0, 0, 1.5). At their nearest, the two edges' k-points lie 0.26 Å⁻¹ apart. The least direct gap lies at a point near k = (0, 0, 1.36). Here k is in the reciprocal axes of the conventional cell."], "on_the_method": {"known_error": "On compounds with a large volume per atom in our tests, it missed measured formation enthalpies by 0.06 eV per atom and volumes by 1.7% on average. Its competing phases and elements may have used any of our builds. Put on one zero, their energies agreed within 0.13 meV per atom in nine of ten, but about one magnetic run in fifty ended in another state."}}, "run_times": {"relaxation_and_ground_state": ["The learned potential PET-MAD, first guess at the structure, which DFT may not use (10 atoms): 19 s on 4 vCPUs (AMD EPYC).", "Our DFT code, r²SCAN+rVV10 single point, 3 runs (10 atoms): from 9 s (3×3×3 k-mesh) to 27 s (50 k-points, spin-polarised) on 4 vCPUs (Intel Xeon), summing to 51 s.", "Our DFT code, r²SCAN+rVV10 relaxation, 2 runs (10 atoms): 9 s (162 k-points, 2 steps) and 11 s (50 k-points, 8 steps) on 16 vCPUs.", "Our DFT code, r²SCAN+rVV10 relaxation, 2 runs (10 atoms): 14 s (3×3×3 k-mesh, 2 steps) and 42 s (25 k-points, 10 steps) on 4 vCPUs (Intel Xeon).", "Our DFT code, r²SCAN+rVV10 single point with band energies (10 atoms, 50 k-points, bands at 53 k-points): 12 s on 16 vCPUs (Intel Xeon).", "Our DFT code, r²SCAN+rVV10 single point with band energies, 2 runs (10 atoms, 50 k-points): 12 s (bands at 7 k-points) and 24 s (bands at 18 k-points) on 4 vCPUs (Intel Xeon).", "Our DFT code, r²SCAN+rVV10+SOC single point with band energies, 2 runs (10 atoms, 3×3×3 k-mesh): 6 s (bands at 11 k-points) and 7 s (with a search for the band edges over many further k-points) on 16 vCPUs.", "Together these used 23 vCPU-minutes."]}}